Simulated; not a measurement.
{"formula": "MnSe", "space_group": "F-43m", "property": "surface energy and band edges", "of": {"face": "(3 3 1)", "terminations": ["half a plane of Mn, with half a plane of Se at 0.33 Å and Mn at 1.34 Å beneath it as cut", "half a plane of Se, with half a plane of Mn at 0.33 Å and Se at 1.34 Å beneath it as cut"]}, "method": {"name": "r²SCAN on a slab", "program": "dft"}, "notes": ["The cut isn't flat, but goes round some atoms.", "The cut breaks 8.1 Mn–Se (2.53 Å) bonds per nm², for the two new faces together.", "The slab's two sides differ, so its energy and stress are their means, and any pair of numbers is in the order of the terminations.", "The slab is bare and stoichiometric. A learned potential (PET-OMat) chose its cut.", "The remaining notes are on the crystal's structure and ground state.", "r²SCAN can choose the wrong magnetic order, or give one to a crystal that really has none."], "caution": "Some of these results are doubtful; see the notes after them.", "structure": {"cell": {"a": 5.841}, "sites": [["Mn", "4a", 0, 0, 0], ["Se", "4c", 0.25, 0.25, 0.25]], "relaxed_in": "r²SCAN", "starting_structure": "a measured one from the Crystallography Open Database", "slab": {"atoms": 96, "thickness_A": 16.1, "surface_cell": {"a": 8.24, "b": 18.07, "gamma": 90.0}}}, "values": {"mean_surface_energy_J_per_m2": null, "ionisation_energy_eV": null, "electron_affinity_eV": null}, "ground_state": {"method": "r²SCAN", "program": "dft", "energy_above_hull_meV_per_atom": 0, "magnetic_order": "antiferromagnetic"}, "notes_on_the_results": {"notes": ["As cut, the slab has an electric field inside, from a polar cut or from charge that passes between its sides, and it wasn't relaxed. Another termination of this face needn't have one. Such a field tilts a slab's levels, and makes its energy depend on its thickness. So its figures are unreliable, and none is given as a value.", "The remaining notes are on the crystal's structure and ground state.", "In its magnetic order, a distortion strains the crystal by up to 0.4%, which is averaged out in the structure that is given.", "Without a U, the gap in r²SCAN of a compound with moments on an open d shell can be several times too narrow."], "on_the_method": {"known_error": "None applies, since it gives no value."}}, "run_times": {"this_property": ["The learned potential PET-OMat, first guess at the structure, which DFT may not use (8 atoms): 10 s on 4 vCPUs (AMD EPYC).", "The learned potential PET-OMat, screening and relaxations of candidate slabs, 4 runs (at most 96 atoms): from 35 s (1 face) to 2.0 min (7 faces) on 16 vCPUs, summing to 4.7 min.", "r²SCAN relaxation in a fixed cell, 4 runs (9 k-points, spin-polarised, cell with vacuum): from 21 s (24 atoms, 4 steps) to 40 s (32 atoms, 4 steps) on 16 vCPUs (AMD EPYC), summing to 2.1 min.", "r²SCAN single point, 14 runs (spin-polarised): from 11 s (8 atoms, 108 k-points) to 13 min (96 atoms, 21 k-points, cell with vacuum) on 16 vCPUs (AMD EPYC), summing to 39 min.", "r²SCAN single point, 4 runs (spin-polarised): from 16 s (8 atoms, 54 k-points) to 24 s (24 atoms, 4 k-points, cell with vacuum) on 4 vCPUs (AMD EPYC), summing to 83 s.", "r²SCAN single point with band energies, 2 runs (spin-polarised, cell with vacuum): 68 s (40 atoms, 9 k-points, bands at 20 k-points) and 2.0 min (32 atoms, 16 k-points, bands at 38 k-points) on 16 vCPUs (AMD EPYC).", "r²SCAN single point with band energies (8 atoms, 32 k-points, bands at 1 k-point, spin-polarised): 8 s on 4 vCPUs (AMD EPYC).", "HSE06 single point with band energies (8 atoms, 32 k-points, bands at 3 k-points, spin-polarised): 40 s on 16 vCPUs (AMD EPYC).", "HSE06 single point, 2 runs (24 atoms, spin-polarised, cell with vacuum): 56 s (4 k-points) and 90 s (9 k-points) on 16 vCPUs (AMD EPYC).", "Together these used 14 vCPU-hours.", "These runs were for 5 cuts of its faces together."]}}